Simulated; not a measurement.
{"material": "amorphous Hf₀.₈B₀.₂O₁.₃₈N₀.₃₅ on GaN", "family": "amorphous insulators on GaN and silicon carbide", "design": {"channel": "GaN", "host": "Hf", "guest": "B", "share": 0.2, "nitrogen": 0.2}, "what": "one periodic stack of amorphous Hf₀.₈B₀.₂O₁.₃₈N₀.₃₅ and GaN(0001), with two interfaces", "formula": "Ga120Hf33B8H18N136O63", "method": "Quenched from the melt with the learned potential PET-MAD, and partly relaxed in r²SCAN with the channel's inner planes held. The barriers use this stack's line-up, HSE06 edges for the channel, and dielectric-dependent PBE0 edges for the vibrating glass. The channel is two mirrored halves, whose backs are capped with hydrogen and face each other across a gap.", "check_against_measurements": {"summary": "Barriers for holes were compared with 18 photoemission values from three groups, mostly of simple oxides on GaN. A change of insulator within one group's values was 0.63 eV off, against 1.03 eV for predicting no change, but among the metal oxides alone it was hardly better than predicting no change. Barriers for electrons failed the same check (1.6 eV off, no better than no change), and oxynitrides, the interface's own dipole and the other properties are unchecked.", "properties": {"barrier for holes": {"bar": "missed, with an error in a change of 0.63 eV, where 0.5 was allowed and predicting no change gives 1.03", "least_change_taken_as_resolved": "0.65 eV"}}, "failed": {"barrier for electrons": "an error in a change of 1.63 eV, against a bar of 0.50 and 1.60 for predicting no change"}}, "known_limit": "Against 12 measured cases on GaN and SiC, ten of this method's conduction edges were within about 0.8 eV, as often high as low. MgO's was about 3 eV too low, and that of an oxide of Al and Ti 1.5 eV too high. So a change in the barrier for electrons between insulators was no better than predicting none.", "caveats": ["By our own rule, a cell is partly crystallised if its cations' strongest Bragg peak is over half a perfect crystal's. Glassy ones have 0.15 to 0.4 of it, and some lie between.", "The hybrid's gaps of these glasses can miss those of real films by about 2 eV either way. Silica's is 9.9 eV against a measured 8.9 (Afanas'ev and Stesmans, 2000), and MgO's barriers on GaN are 2.3 eV for holes and 0.1 for electrons, against a measured 1.2 and 2.8 (Supardan and colleagues, 2019)."], "against_photoemission": "This very pair wasn't compared. In the check's HfO₂ on GaN, the barrier for holes is 0.31 eV above the median of 2 series of measurements (whose values span 1.3 eV). Nitrogen moves the valence edge, and this design may miss by another amount.", "quench_ps": 13.8, "partly_crystallised": false, "strongest_bragg_peak_of_the_cations": 0.175, "barriers_ev": {"electrons": 1.423, "holes": 0.406}, "r2scan_gap_at_one_k_point_ev": 2.138, "largest_force_left_ev_angstrom": 0.097, "structure_from_learned_potential": {"lattice_angstrom": [[9.567, 5.524, 0.0], [-9.567, 5.524, 0.0], [0.0, 0.0, 44.721]], "sites_fractional": [["Ga", 0.0019, 0.4962, 0.627], ["Ga", 0.1648, 0.8271, 0.6288], ["Ga", 0.9999, 0.9972, 0.6278], ["Ga", 0.163, 0.3284, 0.6269], ["Ga", 0.3311, 0.6627, 0.6269], ["Ga", 0.3336, 0.1651, 0.6267], ["Ga", 0.4934, 0.4941, 0.6285], ["Ga", 0.6658, 0.8285, 0.6313], ["Ga", 0.496, 0.9884, 0.6249], ["Ga", 0.6649, 0.3318, 0.6219], ["Ga", 0.8347, 0.6718, 0.6263], ["Ga", 0.8274, 0.1584, 0.6274], ["N", 0.1655, 0.6637, 0.6126], ["N", 0.3312, 0.9961, 0.6139], ["N", 0.1668, 0.1641, 0.6131], ["N", 0.3284, 0.4949, 0.613], ["N", 0.5013, 0.826, 0.6122], ["N", 0.4966, 0.3323, 0.6118], ["N", 0.6621, 0.6619, 0.6143], ["N", 0.8306, 0.9936, 0.614], ["N", 0.6622, 0.16, 0.6126], ["N", 0.8356, 0.5019, 0.6126], ["N", 0.0029, 0.833, 0.6125], ["N", 0.9948, 0.3258, 0.613], ["Ga", 0.1669, 0.6669, 0.5693], ["Ga", 0.3324, 0.9991, 0.5696], ["Ga", 0.1664, 0.1662, 0.5694], ["Ga", 0.3327, 0.4995, 0.5694], ["Ga", 0.5009, 0.8316, 0.5692], ["Ga", 0.4986, 0.3338, 0.5686], ["Ga", 0.6657, 0.6665, 0.5701], ["Ga", 0.8326, 0.9982, 0.5701], ["Ga", 0.6665, 0.1649, 0.5687], ["Ga", 0.8351, 0.5018, 0.5689], ["Ga", 0.001, 0.8337, 0.5693], ["Ga", 0.9994, 0.3323, 0.5693], ["N", 0.0, 0.5, 0.555], ["N", 0.1667, 0.8333, 0.555], ["N", 0.0, 0.0, 0.555], ["N", 0.1667, 0.3333, 0.555], ["N", 0.3333, 0.6667, 0.555], ["N", 0.3333, 0.1667, 0.555], ["N", 0.5, 0.5, 0.555], ["N", 0.6667, 0.8333, 0.555], ["N", 0.5, 0.0, 0.555], ["N", 0.6667, 0.3333, 0.555], ["N", 0.8333, 0.6667, 0.555], ["N", 0.8333, 0.1667, 0.555], ["Ga", 0.0, 0.5, 0.5112], ["Ga", 0.1667, 0.8333, 0.5112], ["Ga", 0.0, 0.0, 0.5112], ["Ga", 0.1667, 0.3333, 0.5112], ["Ga", 0.3333, 0.6667, 0.5112], ["Ga", 0.3333, 0.1667, 0.5112], ["Ga", 0.5, 0.5, 0.5112], ["Ga", 0.6667, 0.8333, 0.5112], ["Ga", 0.5, 0.0, 0.5112], ["Ga", 0.6667, 0.3333, 0.5112], ["Ga", 0.8333, 0.6667, 0.5112], ["Ga", 0.8333, 0.1667, 0.5112], ["N", 0.1667, 0.6667, 0.4969], ["N", 0.3333, 1.0, 0.4969], ["N", 0.1667, 0.1667, 0.4969], ["N", 0.3333, 0.5, 0.4969], ["N", 0.5, 0.8333, 0.4969], ["N", 0.5, 0.3333, 0.4969], ["N", 0.6667, 0.6667, 0.4969], ["N", 0.8333, 1.0, 0.4969], ["N", 0.6667, 0.1667, 0.4969], ["N", 0.8333, 0.5, 0.4969], ["N", 0.0, 0.8333, 0.4969], ["N", 1.0, 0.3333, 0.4969], ["Ga", 0.1667, 0.6667, 0.4532], ["Ga", 0.3333, 1.0, 0.4532], ["Ga", 0.1667, 0.1667, 0.4532], ["Ga", 0.3333, 0.5, 0.4532], ["Ga", 0.5, 0.8333, 0.4532], ["Ga", 0.5, 0.3333, 0.4532], ["Ga", 0.6667, 0.6667, 0.4532], ["Ga", 0.8333, 1.0, 0.4532], ["Ga", 0.6667, 0.1667, 0.4532], ["Ga", 0.8333, 0.5, 0.4532], ["Ga", 0.0, 0.8333, 0.4532], ["Ga", 1.0, 0.3333, 0.4532], ["N", 0.0, 0.5, 0.4389], ["N", 0.1667, 0.8333, 0.4389], ["N", 0.0, 0.0, 0.4389], ["N", 0.1667, 0.3333, 0.4389], ["N", 0.3333, 0.6667, 0.4389], ["N", 0.3333, 0.1667, 0.4389], ["N", 0.5, 0.5, 0.4389], ["N", 0.6667, 0.8333, 0.4389], ["N", 0.5, 0.0, 0.4389], ["N", 0.6667, 0.3333, 0.4389], ["N", 0.8333, 0.6667, 0.4389], ["N", 0.8333, 0.1667, 0.4389], ["Ga", 0.0, 0.5, 0.3951], ["Ga", 0.1667, 0.8333, 0.3951], ["Ga", 0.0, 0.0, 0.3951], ["Ga", 0.1667, 0.3333, 0.3951], ["Ga", 0.3333, 0.6667, 0.3951], ["Ga", 0.3333, 0.1667, 0.3951], ["Ga", 0.5, 0.5, 0.3951], ["Ga", 0.6667, 0.8333, 0.3951], ["Ga", 0.5, 0.0, 0.3951], ["Ga", 0.6667, 0.3333, 0.3951], ["Ga", 0.8333, 0.6667, 0.3951], ["Ga", 0.8333, 0.1667, 0.3951], ["N", 0.1667, 0.6667, 0.3808], ["N", 0.3333, 1.0, 0.3808], ["N", 0.1667, 0.1667, 0.3808], ["N", 0.3333, 0.5, 0.3808], ["N", 0.5, 0.8333, 0.3808], ["N", 0.5, 0.3333, 0.3808], ["N", 0.6667, 0.6667, 0.3808], ["N", 0.8333, 1.0, 0.3808], ["N", 0.6667, 0.1667, 0.3808], ["N", 0.8333, 0.5, 0.3808], ["N", 0.0, 0.8333, 0.3808], ["N", 1.0, 0.3333, 0.3808], ["H", 0.3333, 1.0, 0.358], ["H", 0.1667, 0.1667, 0.358], ["H", 0.3333, 0.5, 0.358], ["H", 0.5, 0.8333, 0.358], ["H", 0.6667, 0.6667, 0.358], ["H", 0.6667, 0.1667, 0.358], ["H", 0.8333, 0.5, 0.358], ["H", 0.0, 0.8333, 0.358], ["H", 1.0, 0.3333, 0.358], ["Ga", 0.9952, 0.4955, 0.0005], ["Ga", 0.1552, 0.8244, 0.9982], ["Ga", 0.9994, 0.997, 0.0024], ["Ga", 0.1676, 0.3341, 0.9979], ["Ga", 0.3321, 0.6681, 0.0008], ["Ga", 0.3354, 0.1685, 0.9987], ["Ga", 0.4997, 0.5021, 0.9985], ["Ga", 0.6675, 0.8361, 0.003], ["Ga", 0.4894, 0.9934, 0.0029], ["Ga", 0.6663, 0.3289, 0.9982], ["Ga", 0.8232, 0.6564, 0.0011], ["Ga", 0.8312, 0.1633, 0.0021], ["N", 0.1619, 0.6631, 0.0136], ["N", 0.3198, 0.9945, 0.0145], ["N", 0.1697, 0.17, 0.0135], ["N", 0.3313, 0.4993, 0.0132], ["N", 0.497, 0.8311, 0.0154], ["N", 0.5034, 0.3372, 0.0131], ["N", 0.6614, 0.665, 0.0155], ["N", 0.8352, 0.0019, 0.0161], ["N", 0.6616, 0.1592, 0.0151], ["N", 0.83, 0.4928, 0.0153], ["N", 0.9934, 0.8257, 0.0141], ["N", 0.0015, 0.3322, 0.014], ["Ga", 0.1658, 0.6665, 0.0579], ["Ga", 0.3304, 0.9995, 0.058], ["Ga", 0.1682, 0.1682, 0.0576], ["Ga", 0.3334, 0.4995, 0.0575], ["Ga", 0.4996, 0.833, 0.0588], ["Ga", 0.5012, 0.3344, 0.0572], ["Ga", 0.6657, 0.6656, 0.0585], ["Ga", 0.8338, 0.0007, 0.0592], ["Ga", 0.6662, 0.1663, 0.0585], ["Ga", 0.8326, 0.4985, 0.0583], ["Ga", 0.9996, 0.8319, 0.058], ["Ga", 0.0012, 0.3337, 0.058], ["N", 0.0, 0.5, 0.0724], ["N", 0.1667, 0.8333, 0.0724], ["N", 0.0, 0.0, 0.0724], ["N", 0.1667, 0.3333, 0.0724], ["N", 0.3333, 0.6667, 0.0724], ["N", 0.3333, 0.1667, 0.0724], ["N", 0.5, 0.5, 0.0724], ["N", 0.6667, 0.8333, 0.0724], ["N", 0.5, 0.0, 0.0724], ["N", 0.6667, 0.3333, 0.0724], ["N", 0.8333, 0.6667, 0.0724], ["N", 0.8333, 0.1667, 0.0724], ["Ga", 0.0, 0.5, 0.1161], ["Ga", 0.1667, 0.8333, 0.1161], ["Ga", 0.0, 0.0, 0.1161], ["Ga", 0.1667, 0.3333, 0.1161], ["Ga", 0.3333, 0.6667, 0.1161], ["Ga", 0.3333, 0.1667, 0.1161], ["Ga", 0.5, 0.5, 0.1161], ["Ga", 0.6667, 0.8333, 0.1161], ["Ga", 0.5, 0.0, 0.1161], ["Ga", 0.6667, 0.3333, 0.1161], ["Ga", 0.8333, 0.6667, 0.1161], ["Ga", 0.8333, 0.1667, 0.1161], ["N", 0.1667, 0.6667, 0.1305], ["N", 0.3333, 1.0, 0.1305], ["N", 0.1667, 0.1667, 0.1305], ["N", 0.3333, 0.5, 0.1305], ["N", 0.5, 0.8333, 0.1305], ["N", 0.5, 0.3333, 0.1305], ["N", 0.6667, 0.6667, 0.1305], ["N", 0.8333, 1.0, 0.1305], ["N", 0.6667, 0.1667, 0.1305], ["N", 0.8333, 0.5, 0.1305], ["N", 0.0, 0.8333, 0.1305], ["N", 1.0, 0.3333, 0.1305], ["Ga", 0.1667, 0.6667, 0.1742], ["Ga", 0.3333, 1.0, 0.1742], ["Ga", 0.1667, 0.1667, 0.1742], ["Ga", 0.3333, 0.5, 0.1742], ["Ga", 0.5, 0.8333, 0.1742], ["Ga", 0.5, 0.3333, 0.1742], ["Ga", 0.6667, 0.6667, 0.1742], ["Ga", 0.8333, 1.0, 0.1742], ["Ga", 0.6667, 0.1667, 0.1742], ["Ga", 0.8333, 0.5, 0.1742], ["Ga", 0.0, 0.8333, 0.1742], ["Ga", 1.0, 0.3333, 0.1742], ["N", 0.0, 0.5, 0.1885], ["N", 0.1667, 0.8333, 0.1885], ["N", 0.0, 0.0, 0.1885], ["N", 0.1667, 0.3333, 0.1885], ["N", 0.3333, 0.6667, 0.1885], ["N", 0.3333, 0.1667, 0.1885], ["N", 0.5, 0.5, 0.1885], ["N", 0.6667, 0.8333, 0.1885], ["N", 0.5, 0.0, 0.1885], ["N", 0.6667, 0.3333, 0.1885], ["N", 0.8333, 0.6667, 0.1885], ["N", 0.8333, 0.1667, 0.1885], ["Ga", 0.0, 0.5, 0.2323], ["Ga", 0.1667, 0.8333, 0.2323], ["Ga", 0.0, 0.0, 0.2323], ["Ga", 0.1667, 0.3333, 0.2323], ["Ga", 0.3333, 0.6667, 0.2323], ["Ga", 0.3333, 0.1667, 0.2323], ["Ga", 0.5, 0.5, 0.2323], ["Ga", 0.6667, 0.8333, 0.2323], ["Ga", 0.5, 0.0, 0.2323], ["Ga", 0.6667, 0.3333, 0.2323], ["Ga", 0.8333, 0.6667, 0.2323], ["Ga", 0.8333, 0.1667, 0.2323], ["N", 0.1667, 0.6667, 0.2466], ["N", 0.3333, 1.0, 0.2466], ["N", 0.1667, 0.1667, 0.2466], ["N", 0.3333, 0.5, 0.2466], ["N", 0.5, 0.8333, 0.2466], ["N", 0.5, 0.3333, 0.2466], ["N", 0.6667, 0.6667, 0.2466], ["N", 0.8333, 1.0, 0.2466], ["N", 0.6667, 0.1667, 0.2466], ["N", 0.8333, 0.5, 0.2466], ["N", 0.0, 0.8333, 0.2466], ["N", 1.0, 0.3333, 0.2466], ["H", 0.3333, 1.0, 0.2694], ["H", 0.1667, 0.1667, 0.2694], ["H", 0.3333, 0.5, 0.2694], ["H", 0.5, 0.8333, 0.2694], ["H", 0.6667, 0.6667, 0.2694], ["H", 0.6667, 0.1667, 0.2694], ["H", 0.8333, 0.5, 0.2694], ["H", 0.0, 0.8333, 0.2694], ["H", 1.0, 0.3333, 0.2694], ["O", 0.9502, 0.2662, 0.7926], ["Hf", 0.0567, 0.8843, 0.6964], ["N", 0.119, 0.8625, 0.7913], ["B", 0.8682, 0.1463, 0.8921], ["N", 0.4562, 0.8161, 0.7126], ["O", 0.0985, 0.4653, 0.7202], ["O", 0.7443, 0.7129, 0.8504], ["O", 0.7434, 0.9359, 0.736], ["O", 0.7227, 0.3134, 0.7674], ["O", 0.3864, 0.1967, 0.9591], ["N", 0.3388, 0.6814, 0.6693], ["O", 0.3694, 0.0023, 0.8292], ["O", 0.5744, 0.249, 0.8964], ["O", 0.3207, 0.6778, 0.959], ["Hf", 0.7529, 0.3584, 0.8667], ["O", 0.0076, 0.0112, 0.9621], ["O", 0.0049, 0.2548, 0.8956], ["Hf", 0.2689, 0.2752, 0.6983], ["N", 0.6509, 0.8209, 0.674], ["B", 0.3948, 0.9808, 0.7988], ["O", 0.6953, 0.8556, 0.9628], ["O", 0.0315, 0.0816, 0.7812], ["O", 0.1949, 0.4064, 0.8389], ["O", 0.9448, 0.457, 0.9578], ["O", 0.2961, 0.4509, 0.8909], ["Hf", 0.8887, 0.1174, 0.7572], ["Hf", 0.7018, 0.5949, 0.8146], ["O", 0.279, 0.2219, 0.8271], ["N", 0.421, 0.8685, 0.79], ["Hf", 0.1658, 0.6392, 0.7], ["O", 0.6712, 0.3451, 0.663], ["O", 0.7271, 0.9396, 0.8493], ["B", 0.2807, 0.3974, 0.7539], ["O", 0.8544, 0.492, 0.8988], ["O", 0.2101, 0.8944, 0.732], ["O", 0.854, 0.7557, 0.91], ["Hf", 0.5312, 0.2257, 0.6941], ["O", 0.178, 0.3472, 0.9536], ["O", 0.5374, 0.0782, 0.718], ["Hf", 0.6841, 0.708, 0.9392], ["O", 0.873, 0.2101, 0.9586], ["O", 0.4598, 0.3121, 0.7218], ["O", 0.4322, 0.9662, 0.9632], ["O", 0.4048, 0.6361, 0.816], ["O", 0.1658, 0.8159, 0.6708], ["O", 0.4896, 0.9542, 0.667], ["Hf", 0.151, 0.271, 0.8035], ["Hf", 0.1719, 0.0364, 0.7602], ["B", 0.2432, 0.0886, 0.9032], ["O", 0.2283, 0.7018, 0.7488], ["N", 0.0, 0.4856, 0.6695], ["B", 0.4242, 0.8215, 0.6807], ["O", 0.2714, 0.2739, 0.7648], ["O", 0.5505, 0.3571, 0.8554], ["O", 0.7326, 0.022, 0.7943], ["O", 0.4911, 0.5427, 0.9563], ["O", 0.267, 0.6673, 0.9032], ["O", 0.625, 0.6112, 0.7279], ["Hf", 0.6687, 0.9939, 0.6992], ["O", 0.9919, 0.6546, 0.7137], ["Hf", 0.6251, 0.4414, 0.75], ["N", 0.8026, 0.6119, 0.7728], ["Hf", 0.3298, 0.5346, 0.9321], ["Hf", 0.2961, 0.609, 0.8586], ["N", 0.9672, 0.8654, 0.74], ["Hf", 0.7677, 0.7719, 0.7524], ["O", 0.1469, 0.3074, 0.6689], ["O", 0.9073, 0.3499, 0.8418], ["N", 0.8321, 0.0108, 0.9047], ["O", 0.3625, 0.1924, 0.6684], ["O", 0.1154, 0.764, 0.9548], ["N", 0.7242, 0.3835, 0.7185], ["Hf", 0.572, 0.8365, 0.8153], ["Hf", 0.1648, 0.8429, 0.8331], ["N", 0.7813, 0.6126, 0.9606], ["Hf", 0.1865, 0.2613, 0.8701], ["B", 0.4813, 0.2728, 0.8801], ["Hf", 0.0258, 0.7155, 0.7591], ["O", 0.4712, 0.808, 0.857], ["N", 0.3938, 0.0807, 0.7776], ["Hf", 0.8809, 0.8742, 0.8737], ["O", 0.1136, 0.0887, 0.9042], ["N", 0.1826, 0.6693, 0.8342], ["Hf", 0.3014, 0.826, 0.9315], ["O", 0.6695, 0.7463, 0.7929], ["O", 0.7631, 0.1607, 0.8782], ["Hf", 0.8627, 0.4052, 0.8019], ["O", 0.6527, 0.2251, 0.825], ["O", 0.0159, 0.9905, 0.668], ["N", 0.8153, 0.2151, 0.7288], ["O", 0.2322, 0.4532, 0.7753], ["Hf", 0.3917, 0.9155, 0.7448], ["O", 0.5482, 0.4117, 0.7939], ["O", 0.5448, 0.7151, 0.9091], ["Hf", 0.9835, 0.2995, 0.6958], ["Hf", 0.8433, 0.5151, 0.6836], ["Hf", 0.5067, 0.147, 0.9375], ["Hf", 0.0062, 0.1449, 0.9361], ["Hf", 0.8314, 0.1406, 0.831], ["O", 0.4563, 0.4814, 0.6699], ["Hf", 0.5029, 0.6492, 0.6949], ["O", 0.0448, 0.1988, 0.7244], ["O", 0.0284, 0.5526, 0.7825], ["O", 0.195, 0.0865, 0.715], ["Hf", 0.9233, 0.6261, 0.9329], ["Hf", 0.4644, 0.2236, 0.8156], ["O", 0.8125, 0.5119, 0.8318], ["B", 0.7583, 0.2986, 0.7379], ["O", 0.0071, 0.1369, 0.8418], ["O", 0.8553, 0.6871, 0.668], ["N", 0.3387, 0.2107, 0.8864], ["O", 0.2697, 0.989, 0.9143], ["B", 0.8354, 0.3162, 0.9561], ["O", 0.3308, 0.4508, 0.7264], ["O", 0.4965, 0.9697, 0.9109], ["N", 0.6919, 0.2778, 0.958], ["Hf", 0.6079, 0.9046, 0.8906], ["O", 0.0502, 0.8807, 0.8604], ["O", 0.8088, 0.1453, 0.6695], ["Hf", 0.2471, 0.6402, 0.7913]]}, "structure_after_r2scan": {"lattice_angstrom": [[9.567, 5.524, 0.0], [-9.567, 5.524, 0.0], [0.0, 0.0, 44.721]], "sites_fractional": [["Ga", 0.0041, 0.4996, 0.6272], ["Ga", 0.1665, 0.8303, 0.6289], ["Ga", 0.0025, 0.9997, 0.6282], ["Ga", 0.1657, 0.3312, 0.6269], ["Ga", 0.3335, 0.6663, 0.6273], ["Ga", 0.3357, 0.1687, 0.6271], ["Ga", 0.4958, 0.4979, 0.6282], ["Ga", 0.6685, 0.832, 0.6313], ["Ga", 0.4985, 0.9919, 0.6252], ["Ga", 0.6677, 0.3356, 0.6221], ["Ga", 0.8358, 0.6734, 0.6261], ["Ga", 0.8302, 0.1619, 0.6274], ["N", 0.1679, 0.6672, 0.6127], ["N", 0.3334, 0.9994, 0.6141], ["N", 0.1689, 0.1667, 0.6132], ["N", 0.3303, 0.4983, 0.613], ["N", 0.5034, 0.8296, 0.6122], ["N", 0.4988, 0.3352, 0.6119], ["N", 0.664, 0.6651, 0.6141], ["N", 0.8337, 0.997, 0.6141], ["N", 0.6645, 0.1634, 0.6127], ["N", 0.8381, 0.5044, 0.6123], ["N", 0.0047, 0.8356, 0.6126], ["N", 0.9974, 0.3289, 0.6132], ["Ga", 0.1671, 0.6672, 0.5695], ["Ga", 0.3326, 0.9995, 0.5698], ["Ga", 0.1666, 0.1664, 0.5696], ["Ga", 0.3329, 0.5, 0.5696], ["Ga", 0.501, 0.832, 0.5693], ["Ga", 0.4987, 0.3341, 0.5687], ["Ga", 0.6658, 0.6669, 0.5701], ["Ga", 0.8329, 0.9985, 0.5702], ["Ga", 0.6666, 0.1653, 0.5689], ["Ga", 0.8354, 0.5021, 0.5689], ["Ga", 0.0013, 0.8341, 0.5694], ["Ga", 0.9997, 0.3327, 0.5695], ["N", 0.0, 0.5, 0.555], ["N", 0.1667, 0.8333, 0.555], ["N", 0.0, 0.0, 0.555], ["N", 0.1667, 0.3333, 0.555], ["N", 0.3333, 0.6667, 0.555], ["N", 0.3333, 0.1667, 0.555], ["N", 0.5, 0.5, 0.555], ["N", 0.6667, 0.8333, 0.555], ["N", 0.5, 0.0, 0.555], ["N", 0.6667, 0.3333, 0.555], ["N", 0.8333, 0.6667, 0.555], ["N", 0.8333, 0.1667, 0.555], ["Ga", 0.0, 0.5, 0.5112], ["Ga", 0.1667, 0.8333, 0.5112], ["Ga", 0.0, 0.0, 0.5112], ["Ga", 0.1667, 0.3333, 0.5112], ["Ga", 0.3333, 0.6667, 0.5112], ["Ga", 0.3333, 0.1667, 0.5112], ["Ga", 0.5, 0.5, 0.5112], ["Ga", 0.6667, 0.8333, 0.5112], ["Ga", 0.5, 0.0, 0.5112], ["Ga", 0.6667, 0.3333, 0.5112], ["Ga", 0.8333, 0.6667, 0.5112], ["Ga", 0.8333, 0.1667, 0.5112], ["N", 0.1667, 0.6667, 0.4969], ["N", 0.3333, 1.0, 0.4969], ["N", 0.1667, 0.1667, 0.4969], ["N", 0.3333, 0.5, 0.4969], ["N", 0.5, 0.8333, 0.4969], ["N", 0.5, 0.3333, 0.4969], ["N", 0.6667, 0.6667, 0.4969], ["N", 0.8333, 1.0, 0.4969], ["N", 0.6667, 0.1667, 0.4969], ["N", 0.8333, 0.5, 0.4969], ["N", 0.0, 0.8333, 0.4969], ["N", 1.0, 0.3333, 0.4969], ["Ga", 0.1667, 0.6667, 0.4532], ["Ga", 0.3333, 1.0, 0.4532], ["Ga", 0.1667, 0.1667, 0.4532], ["Ga", 0.3333, 0.5, 0.4532], ["Ga", 0.5, 0.8333, 0.4532], ["Ga", 0.5, 0.3333, 0.4532], ["Ga", 0.6667, 0.6667, 0.4532], ["Ga", 0.8333, 1.0, 0.4532], ["Ga", 0.6667, 0.1667, 0.4532], ["Ga", 0.8333, 0.5, 0.4532], ["Ga", 0.0, 0.8333, 0.4532], ["Ga", 1.0, 0.3333, 0.4532], ["N", 0.0, 0.5, 0.4389], ["N", 0.1667, 0.8333, 0.4389], ["N", 0.0, 0.0, 0.4389], ["N", 0.1667, 0.3333, 0.4389], ["N", 0.3333, 0.6667, 0.4389], ["N", 0.3333, 0.1667, 0.4389], ["N", 0.5, 0.5, 0.4389], ["N", 0.6667, 0.8333, 0.4389], ["N", 0.5, 0.0, 0.4389], ["N", 0.6667, 0.3333, 0.4389], ["N", 0.8333, 0.6667, 0.4389], ["N", 0.8333, 0.1667, 0.4389], ["Ga", 0.0, 0.5, 0.3951], ["Ga", 0.1667, 0.8333, 0.3951], ["Ga", 0.0, 0.0, 0.3951], ["Ga", 0.1667, 0.3333, 0.3951], ["Ga", 0.3333, 0.6667, 0.3951], ["Ga", 0.3333, 0.1667, 0.3951], ["Ga", 0.5, 0.5, 0.3951], ["Ga", 0.6667, 0.8333, 0.3951], ["Ga", 0.5, 0.0, 0.3951], ["Ga", 0.6667, 0.3333, 0.3951], ["Ga", 0.8333, 0.6667, 0.3951], ["Ga", 0.8333, 0.1667, 0.3951], ["N", 0.1667, 0.6667, 0.3808], ["N", 0.3333, 1.0, 0.3808], ["N", 0.1667, 0.1667, 0.3808], ["N", 0.3333, 0.5, 0.3808], ["N", 0.5, 0.8333, 0.3808], ["N", 0.5, 0.3333, 0.3808], ["N", 0.6667, 0.6667, 0.3808], ["N", 0.8333, 1.0, 0.3808], ["N", 0.6667, 0.1667, 0.3808], ["N", 0.8333, 0.5, 0.3808], ["N", 0.0, 0.8333, 0.3808], ["N", 1.0, 0.3333, 0.3808], ["H", 0.3333, 1.0, 0.358], ["H", 0.1667, 0.1667, 0.358], ["H", 0.3333, 0.5, 0.358], ["H", 0.5, 0.8333, 0.358], ["H", 0.6667, 0.6667, 0.358], ["H", 0.6667, 0.1667, 0.358], ["H", 0.8333, 0.5, 0.358], ["H", 0.0, 0.8333, 0.358], ["H", 1.0, 0.3333, 0.358], ["Ga", 0.9978, 0.4988, 0.0005], ["Ga", 0.1586, 0.8285, 0.998], ["Ga", 0.0015, 0.0002, 0.0022], ["Ga", 0.1698, 0.3373, 0.9983], ["Ga", 0.3345, 0.6717, 0.0009], ["Ga", 0.3385, 0.1714, 0.9982], ["Ga", 0.5023, 0.5056, 0.9981], ["Ga", 0.6701, 0.8391, 0.0027], ["Ga", 0.4932, 0.9975, 0.0026], ["Ga", 0.6697, 0.3336, 0.998], ["Ga", 0.8259, 0.6595, 0.0007], ["Ga", 0.8336, 0.1664, 0.0014], ["N", 0.1642, 0.6663, 0.0137], ["N", 0.3231, 0.9977, 0.0143], ["N", 0.1726, 0.173, 0.0135], ["N", 0.3342, 0.5027, 0.0132], ["N", 0.4998, 0.8344, 0.0154], ["N", 0.5061, 0.3406, 0.013], ["N", 0.6637, 0.6678, 0.0153], ["N", 0.8374, 0.0053, 0.0159], ["N", 0.6645, 0.163, 0.0149], ["N", 0.8328, 0.4963, 0.0154], ["N", 0.9961, 0.8291, 0.014], ["N", 0.0034, 0.335, 0.0141], ["Ga", 0.1659, 0.6668, 0.0578], ["Ga", 0.3306, 0.9997, 0.0578], ["Ga", 0.1687, 0.1686, 0.0575], ["Ga", 0.3337, 0.4999, 0.0574], ["Ga", 0.5, 0.8335, 0.0587], ["Ga", 0.5016, 0.3349, 0.057], ["Ga", 0.6658, 0.6658, 0.0583], ["Ga", 0.8339, 0.0012, 0.059], ["Ga", 0.6666, 0.1667, 0.0582], ["Ga", 0.8327, 0.4989, 0.0582], ["Ga", 0.9998, 0.8322, 0.0578], ["Ga", 0.0012, 0.3339, 0.058], ["N", 0.0, 0.5, 0.0724], ["N", 0.1667, 0.8333, 0.0724], ["N", 0.0, 0.0, 0.0724], ["N", 0.1667, 0.3333, 0.0724], ["N", 0.3333, 0.6667, 0.0724], ["N", 0.3333, 0.1667, 0.0724], ["N", 0.5, 0.5, 0.0724], ["N", 0.6667, 0.8333, 0.0724], ["N", 0.5, 0.0, 0.0724], ["N", 0.6667, 0.3333, 0.0724], ["N", 0.8333, 0.6667, 0.0724], ["N", 0.8333, 0.1667, 0.0724], ["Ga", 0.0, 0.5, 0.1161], ["Ga", 0.1667, 0.8333, 0.1161], ["Ga", 0.0, 0.0, 0.1161], ["Ga", 0.1667, 0.3333, 0.1161], ["Ga", 0.3333, 0.6667, 0.1161], ["Ga", 0.3333, 0.1667, 0.1161], ["Ga", 0.5, 0.5, 0.1161], ["Ga", 0.6667, 0.8333, 0.1161], ["Ga", 0.5, 0.0, 0.1161], ["Ga", 0.6667, 0.3333, 0.1161], ["Ga", 0.8333, 0.6667, 0.1161], ["Ga", 0.8333, 0.1667, 0.1161], ["N", 0.1667, 0.6667, 0.1305], ["N", 0.3333, 1.0, 0.1305], ["N", 0.1667, 0.1667, 0.1305], ["N", 0.3333, 0.5, 0.1305], ["N", 0.5, 0.8333, 0.1305], ["N", 0.5, 0.3333, 0.1305], ["N", 0.6667, 0.6667, 0.1305], ["N", 0.8333, 1.0, 0.1305], ["N", 0.6667, 0.1667, 0.1305], ["N", 0.8333, 0.5, 0.1305], ["N", 0.0, 0.8333, 0.1305], ["N", 1.0, 0.3333, 0.1305], ["Ga", 0.1667, 0.6667, 0.1742], ["Ga", 0.3333, 1.0, 0.1742], ["Ga", 0.1667, 0.1667, 0.1742], ["Ga", 0.3333, 0.5, 0.1742], ["Ga", 0.5, 0.8333, 0.1742], ["Ga", 0.5, 0.3333, 0.1742], ["Ga", 0.6667, 0.6667, 0.1742], ["Ga", 0.8333, 1.0, 0.1742], ["Ga", 0.6667, 0.1667, 0.1742], ["Ga", 0.8333, 0.5, 0.1742], ["Ga", 0.0, 0.8333, 0.1742], ["Ga", 1.0, 0.3333, 0.1742], ["N", 0.0, 0.5, 0.1885], ["N", 0.1667, 0.8333, 0.1885], ["N", 0.0, 0.0, 0.1885], ["N", 0.1667, 0.3333, 0.1885], ["N", 0.3333, 0.6667, 0.1885], ["N", 0.3333, 0.1667, 0.1885], ["N", 0.5, 0.5, 0.1885], ["N", 0.6667, 0.8333, 0.1885], ["N", 0.5, 0.0, 0.1885], ["N", 0.6667, 0.3333, 0.1885], ["N", 0.8333, 0.6667, 0.1885], ["N", 0.8333, 0.1667, 0.1885], ["Ga", 0.0, 0.5, 0.2323], ["Ga", 0.1667, 0.8333, 0.2323], ["Ga", 0.0, 0.0, 0.2323], ["Ga", 0.1667, 0.3333, 0.2323], ["Ga", 0.3333, 0.6667, 0.2323], ["Ga", 0.3333, 0.1667, 0.2323], ["Ga", 0.5, 0.5, 0.2323], ["Ga", 0.6667, 0.8333, 0.2323], ["Ga", 0.5, 0.0, 0.2323], ["Ga", 0.6667, 0.3333, 0.2323], ["Ga", 0.8333, 0.6667, 0.2323], ["Ga", 0.8333, 0.1667, 0.2323], ["N", 0.1667, 0.6667, 0.2466], ["N", 0.3333, 1.0, 0.2466], ["N", 0.1667, 0.1667, 0.2466], ["N", 0.3333, 0.5, 0.2466], ["N", 0.5, 0.8333, 0.2466], ["N", 0.5, 0.3333, 0.2466], ["N", 0.6667, 0.6667, 0.2466], ["N", 0.8333, 1.0, 0.2466], ["N", 0.6667, 0.1667, 0.2466], ["N", 0.8333, 0.5, 0.2466], ["N", 0.0, 0.8333, 0.2466], ["N", 1.0, 0.3333, 0.2466], ["H", 0.3333, 1.0, 0.2694], ["H", 0.1667, 0.1667, 0.2694], ["H", 0.3333, 0.5, 0.2694], ["H", 0.5, 0.8333, 0.2694], ["H", 0.6667, 0.6667, 0.2694], ["H", 0.6667, 0.1667, 0.2694], ["H", 0.8333, 0.5, 0.2694], ["H", 0.0, 0.8333, 0.2694], ["H", 1.0, 0.3333, 0.2694], ["O", 0.963, 0.2781, 0.7923], ["Hf", 0.0687, 0.8967, 0.6973], ["N", 0.133, 0.8712, 0.7919], ["B", 0.8815, 0.1586, 0.892], ["N", 0.4627, 0.823, 0.7127], ["O", 0.1025, 0.4743, 0.7204], ["O", 0.7476, 0.7156, 0.851], ["O", 0.7528, 0.9439, 0.736], ["O", 0.7333, 0.3207, 0.7671], ["O", 0.392, 0.2013, 0.9589], ["N", 0.3441, 0.6881, 0.6695], ["O", 0.3787, 0.0127, 0.8289], ["O", 0.5906, 0.2653, 0.8964], ["O", 0.3272, 0.6852, 0.9595], ["Hf", 0.768, 0.3729, 0.8664], ["O", 0.0098, 0.0173, 0.9622], ["O", 0.0172, 0.2684, 0.8957], ["Hf", 0.2736, 0.2846, 0.6993], ["N", 0.6572, 0.8288, 0.6739], ["B", 0.4026, 0.9905, 0.7983], ["O", 0.6982, 0.8577, 0.9627], ["O", 0.0475, 0.0966, 0.7815], ["O", 0.2111, 0.4229, 0.8391], ["O", 0.9507, 0.4644, 0.9582], ["O", 0.3111, 0.461, 0.8916], ["Hf", 0.9008, 0.1262, 0.757], ["Hf", 0.707, 0.5993, 0.8149], ["O", 0.2932, 0.2391, 0.8271], ["N", 0.4337, 0.881, 0.7899], ["Hf", 0.1755, 0.6502, 0.7009], ["O", 0.6766, 0.3544, 0.663], ["O", 0.7438, 0.9509, 0.8489], ["B", 0.2931, 0.4145, 0.7538], ["O", 0.8709, 0.5062, 0.8986], ["O", 0.2204, 0.9044, 0.7319], ["O", 0.8617, 0.7633, 0.9105], ["Hf", 0.5368, 0.234, 0.6938], ["O", 0.1827, 0.3556, 0.9546], ["O", 0.5457, 0.0881, 0.7179], ["Hf", 0.6877, 0.7127, 0.9386], ["O", 0.8789, 0.2167, 0.9587], ["O", 0.4684, 0.324, 0.7212], ["O", 0.4426, 0.9754, 0.9629], ["O", 0.419, 0.6504, 0.8162], ["O", 0.1686, 0.8209, 0.6707], ["O", 0.497, 0.9619, 0.6671], ["Hf", 0.1654, 0.288, 0.8032], ["Hf", 0.1849, 0.048, 0.7608], ["B", 0.2582, 0.1007, 0.9032], ["O", 0.2373, 0.7119, 0.7491], ["N", 0.0048, 0.4923, 0.6697], ["B", 0.432, 0.8282, 0.6808], ["O", 0.2837, 0.2904, 0.764], ["O", 0.5658, 0.3754, 0.8555], ["O", 0.7467, 0.0346, 0.7943], ["O", 0.4937, 0.5486, 0.9558], ["O", 0.2802, 0.6773, 0.9037], ["O", 0.6362, 0.6206, 0.7278], ["Hf", 0.6771, 0.0028, 0.6995], ["O", 0.9991, 0.6653, 0.7141], ["Hf", 0.6336, 0.4485, 0.7498], ["N", 0.811, 0.6186, 0.7729], ["Hf", 0.3289, 0.5368, 0.9327], ["Hf", 0.3132, 0.6241, 0.8588], ["N", 0.9781, 0.8764, 0.7411], ["Hf", 0.7776, 0.7798, 0.7528], ["O", 0.1533, 0.3148, 0.6688], ["O", 0.9185, 0.361, 0.8414], ["N", 0.8464, 0.0231, 0.904], ["O", 0.3659, 0.1999, 0.6685], ["O", 0.1237, 0.7728, 0.955], ["N", 0.7307, 0.3874, 0.7184], ["Hf", 0.5866, 0.8504, 0.8152], ["Hf", 0.175, 0.8553, 0.834], ["N", 0.7851, 0.6162, 0.9603], ["Hf", 0.2024, 0.2749, 0.8697], ["B", 0.4974, 0.2866, 0.8796], ["Hf", 0.0349, 0.7239, 0.7595], ["O", 0.4862, 0.8271, 0.8565], ["N", 0.4028, 0.0924, 0.7774], ["Hf", 0.8832, 0.8778, 0.8738], ["O", 0.1354, 0.1104, 0.9059], ["N", 0.1983, 0.6848, 0.8352], ["Hf", 0.3124, 0.8359, 0.9317], ["O", 0.6834, 0.7575, 0.7934], ["O", 0.7748, 0.1714, 0.8781], ["Hf", 0.8724, 0.415, 0.8013], ["O", 0.6625, 0.2372, 0.8257], ["O", 0.0237, 0.9974, 0.6683], ["N", 0.8233, 0.2193, 0.7286], ["O", 0.2475, 0.4713, 0.7755], ["Hf", 0.4012, 0.9256, 0.7447], ["O", 0.5577, 0.4176, 0.7936], ["O", 0.5669, 0.7349, 0.907], ["Hf", 0.9908, 0.3093, 0.6954], ["Hf", 0.8502, 0.5236, 0.6844], ["Hf", 0.515, 0.1567, 0.9365], ["Hf", 0.0156, 0.1522, 0.9356], ["Hf", 0.8479, 0.1532, 0.831], ["O", 0.4628, 0.492, 0.6695], ["Hf", 0.5108, 0.6559, 0.6953], ["O", 0.0582, 0.2121, 0.7238], ["O", 0.0406, 0.566, 0.784], ["O", 0.2052, 0.0961, 0.7156], ["Hf", 0.9318, 0.6373, 0.9329], ["Hf", 0.4752, 0.2323, 0.8164], ["O", 0.8244, 0.5232, 0.8315], ["B", 0.7659, 0.3032, 0.7377], ["O", 0.0253, 0.1558, 0.8413], ["O", 0.8521, 0.6868, 0.6674], ["N", 0.3537, 0.218, 0.8851], ["O", 0.279, 0.997, 0.9141], ["B", 0.8415, 0.3234, 0.9561], ["O", 0.3407, 0.4671, 0.7261], ["O", 0.5071, 0.9818, 0.9112], ["N", 0.6981, 0.285, 0.958], ["Hf", 0.622, 0.9232, 0.8899], ["O", 0.0565, 0.8935, 0.8606], ["O", 0.8153, 0.1526, 0.6694], ["Hf", 0.2596, 0.6562, 0.792]]}, "definitions": "The barrier for holes is the channel's valence edge less the insulator's, and that for electrons is the insulator's conduction edge less the channel's. By our own rule, the glass's valence edge passes over one filled level for every 20 anions, which in oxides usually puts it 0.2 to 0.7 eV under the highest, and with nitrogen can put it further. Its conduction edge passes over up to as many empty levels that are spread over fewer than ten atoms.", "run_times": ["r²SCAN and HSE06 on the channel's crystal (4 atoms): 11 s on 16 vCPUs (Intel Xeon).", "melt, quench and vibrations of the glass with PET-MAD, 6 runs (109 atoms): 2,506 to 2,654 s each on 4 vCPUs (AMD EPYC).", "r²SCAN relaxation of the glass in the DFT code, 6 runs (109 atoms): 386 to 775 s each on 16 vCPUs (Intel Xeon).", "levels of the glass in the DFT code, once with HSE06 and twice with dielectric-dependent PBE0, 6 runs (109 atoms): 674 to 2,979 s each on 16 vCPUs (Intel Xeon).", "melt and quench of the insulator on the channel with PET-MAD, 10 runs (288 atoms): 942 to 2,971 s each on 16 vCPUs (AMD EPYC, Intel Xeon).", "r²SCAN relaxation of the stack in the DFT code, 10 runs (378 atoms): 438 to 1,867 s each on 16 vCPUs (AMD EPYC, Intel Xeon)."]}